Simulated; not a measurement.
{"film": "amorphous In–Ga–Zn oxide (In:Ga:Zn = 1:2:1)", "defect": "one added H", "method": "Plane-wave PAW DFT in VASP 6.6.1, with the potentials In_d, Ga_d_GW, Zn, O and H, at 450 eV, in a periodic amorphous cell of about 72 metal atoms, made self-consistent at the one k-point (¼, ¼, ¼). Each run begins with a rough one in PBEsol, which in a charged cell gives a BRMIX warning, as it starts from neutral atoms. Every run is a single point at a structure that r²SCAN relaxed in our DFT code, in a cell that a learned potential had quenched. A defect's structure is a minimum from a search about one site. It needn't be the lowest there, nor its charge the stable one. The cell has one defect for about 100 O, and a uniform background cancels any charge. Its O are matched to the perfect film's by the least movement, which also names any vacant site, and a distance from the defect is from the nearest of that site and its H. r²SCAN and LAK are meta-GGAs, and HSE06 is a screened hybrid. A shift is a core electron's binding energy, as XPS sees it, less its element's mean in the perfect cell. An initial-state shift has no hole, and is that of the depth of r²SCAN's 1s level, for the metals too. A shift with the hole comes from the cost in total energy of taking an electron from one atom's O 1s, In 3d, Ga 2p or Zn 2p shell and out of the cell, while the valence electrons relax, without spin, and the atoms and the other core electrons are held. That cost less the 1s level's depth is set against its mean over eight O, or two atoms of that metal, drawn at random from the perfect cell, and the difference is added to the initial-state shift. A defect's cell is aligned with the perfect one on the levels of the half of the atoms that lie furthest from the defect. The atoms described are any hydroxyl's O, the nearest metal to any H on metal and, where electrons are trapped, the nearby metal or pair of metals whose spheres gain most s electrons in r²SCAN. Beside an H, those must also match the metals that hold the electrons in our DFT code. If that leaves no O or no metal, the most changed one is added, which is that within 4 Å whose 1s level the defect moves most, up or down. In, Ga and Zn count as bonded to O within 2.65, 2.35 and 2.5 Å, and to H within 2.45, 2.2 and 2.25, and H to O within 1.3.", "film's_making": "The film is modelled by 8 cubic, periodic and stoichiometric cells of 171 atoms, with no surface and no hydrogen of their own. A learned potential cooled each from a melt, at 10 K/ps from 1,900 to 700 K, at no pressure. r²SCAN relaxed the cells to zero pressure, though a cube keeps a shear stress of about 1 GPa, and aged them: it put a vacancy (neutral, and +2) or a proton at each O, or a hydride beside each metal atom, relaxed, undid that and relaxed again, and kept any form that was over 0.04 eV lower with no O–O or metal–metal bond. A wider search can still find lower ones. A sputtered or ALD film isn't made so, and its structure may differ.", "known_errors": "An initial-state shift can have the wrong sign beside a defect: in our first 450 or so defects, r²SCAN's hole added 0.4 to 1.0 eV at a hydroxyl, and took 0.3 to 1.0 eV from a metal with trapped electrons, 0.2 ± 0.1 from a hydride's metal and 0.1 ± 0.2 from an O beside a vacancy. Beside a charged defect that was alone, with no free carriers, the shifts would be roughly 0.2 eV higher for each positive charge and lower for each negative one, which can be 100% of them, and that isn't added. The few drawn atoms leave the zero of the shifts with a hole unsure by about 0.04 eV, or 8% of a shift of 0.5 eV. In five defects' cells, a cutoff of 600 eV or four k-points moved r²SCAN's shifts by at most 0.01 eV, or 2% of their mean size. Between gases, such shifts were within about 5% of those of PySCF with all electrons, though each metal had only two or three gases. No larger cell was tried, and no second code has repeated a film.", "lab_check": "Against hydroxyls' measured O 1s shifts in eight crystalline hydroxides and oxyhydroxides, r²SCAN's were 14% (0.16 eV) off on average, mostly too small, which passes our bar of 25%. LAK's and HSE06's were 12% off. In amorphous InGaZnO₄, ZnGa₂O₄ and ZnAl₂O₄, seven separations of O 1s from a metal's line, less the same in that metal's own oxide, were 92% (0.23 eV) off in r²SCAN, which misses that bar, though the sources themselves scatter by 0.1 to 0.3 eV. The shifts of metal–metal bonds in GaSe and InSe had the right sign and were 33% too small, but are too few for a test. No shift at a vacancy or a hydride was checked.", "series": "XPS shifts: added H atoms in amorphous In–Ga–Zn oxide (In:Ga:Zn = 1:2:1)", "cell": {"name": "cell 8, site 113", "atoms_with_no_defect": "In18 Ga36 Zn18 O99", "side_Å": 12.93, "film's_density_g/cm³": 5.66}, "charge": "+1", "hydrogen_is": "a hydroxyl", "atoms_within_4_Å_of_the_defect_or_described_below,_by_their_numbers_in_this_cell,_xyz_in_Å": "H 171: 0.00 0.00 0.00; O 158: -0.01 0.43 0.89; O 113: 0.84 -0.38 -1.50; Ga 45: 1.74 0.80 1.42; O 77: -2.30 -0.82 -0.52; Ga 39: -2.31 -0.60 1.39; Ga 30: 0.35 1.10 -2.52; Zn 70: -0.82 2.31 1.34; Ga 44: 2.68 -0.51 -0.96; O 84: -1.20 -2.12 1.62; Zn 71: -1.32 -2.76 -0.15; O 75: -2.64 1.33 1.08; O 144: 3.01 0.96 0.06; O 132: -1.38 1.69 -2.38; In 2: -2.90 1.13 -1.11; O 92: 1.20 2.42 2.04; Zn 57: 1.06 -2.16 -2.45; O 139: 2.87 -1.98 0.17; O 148: 1.40 2.58 -2.10; O 101: 2.64 -0.35 2.49; O 123: -0.22 -3.35 -1.58; O 72: -0.88 3.82 0.16", "about_this_form": ["The film doesn't go back once this defect is undone, so its changes include a lasting rearrangement."], "atoms": [{"line": "O 1s of atom 158", "is": "a hydroxyl's O", "neighbours_(and_how_many_O_each_metal_has)": "Ga at 1.87 Å (4 O), Zn at 2.10 Å (5 O); H at 0.985 Å", "from_the_defect_Å": 0.98, "in_the_perfect_film": "Ga at 1.83 Å (4 O), Ga at 1.95 Å (6 O), Zn at 1.98 Å (5 O)", "moved_from_there_Å": 0.38, "initial-state_shift_in_r²SCAN_eV": 0.53, "of_which_the_change_from_the_perfect_film_eV": 1.26, "shift_with_the_hole_eV": {"r²SCAN": 1.18, "LAK": 1.29, "HSE06": 1.2}}, {"line": "Zn 2p of atom 71", "is": "the most changed metal within 4 Å", "neighbours": "O at 1.88, 1.90, 1.94 and 2.20 Å; nearest metal Ga at 2.83 Å", "from_the_defect_Å": 3.06, "in_the_perfect_film": "O at 1.84, 1.87 and 1.96 Å; nearest metal Zn at 2.79 Å", "moved_from_there_Å": 0.65, "initial-state_shift_in_r²SCAN_eV": -0.36, "of_which_the_change_from_the_perfect_film_eV": -0.54, "shift_with_the_hole_eV": {"r²SCAN": -0.37, "LAK": -0.41, "HSE06": -0.39}}], "other_atoms_within_4_Å": {"columns": "the atom (and its neighbours), its distance from the defect in Å, its initial-state shift in r²SCAN, and the change in that from the perfect film, in eV", "rows": ["O 113 (Ga2Zn) 1.76 0.34 0.15", "Ga 45 (4 O) 2.38 0.09 0.26", "O 77 (In2GaZn) 2.50 -0.45 -0.39", "Ga 39 (5 O, was 6 O) 2.77 -0.04 0.15", "Ga 30 (4 O) 2.77 0.05 0.15", "Zn 70 (5 O) 2.80 -0.24 0.28", "Ga 44 (4 O) 2.89 0.52 0.52", "O 84 (GaZn2) 2.92 -0.44 -0.02", "O 75 (In2GaZn) 3.15 0.21 0.28", "O 144 (InGa2) 3.16 0.49 0.33", "O 132 (InGaZn) 3.23 0.35 -0.01", "In 2 (5 O) 3.31 0.05 -0.02", "O 92 (Ga2Zn2) 3.38 0.15 0.34", "Zn 57 (5 O, was 4 O) 3.43 0.23 0.09", "O 139 (Ga3) 3.50 0.36 0.12", "O 148 (InGa2) 3.61 0.04 0.05", "O 101 (InGa2) 3.64 0.04 0.12", "O 123 (In2Zn2) 3.71 -0.20 -0.01", "O 72 (InGaZn) 3.92 -0.02 0.00"]}, "initial-state_shifts_in_r²SCAN_of_the_cell's_98_O_other_than_a_hydroxyl's": {"mean_change_from_the_perfect_film_of_the_12_within_4_Å_eV": 0.08, "greatest_eV": {"here": 0.76, "at_the_same_sites_in_the_perfect_film": 0.93}, "number_over_+0.8_eV": {"here": 0, "at_the_same_sites_in_the_perfect_film": 1}}, "rough_addition_to_the_shifts_beside_the_defect_if_it_were_alone,_with_no_background_or_free_carriers,_as_a_point_charge_in_the_film's_calculated_static_permittivity_eV": 0.21, "mean_seconds_for_one_hole_on_16_vCPUs,_with_the_last_two_starting_from_r²SCAN's_orbitals": {"the start in PBEsol": 282, "r²SCAN": 484, "LAK": 500, "HSE06": 2921}, "run_times": ["r²SCAN ground state, with core levels and field gradients, in VASP, 2 runs (171 to 172 atoms): 720 to 905 s each on 16 vCPUs (AMD EPYC, Intel Xeon).", "single points with a core hole in r²SCAN, then LAK, then HSE06, in VASP, 2 runs (172 atoms): 3,497 to 4,880 s each on 16 vCPUs (AMD EPYC, Intel Xeon).", "LAK ground state, with core levels and field gradients, in VASP (172 atoms): 687 s on 16 vCPUs (AMD EPYC).", "HSE06 ground state, with core levels and field gradients, in VASP (172 atoms): 2,953 s on 16 vCPUs (Intel Xeon)."]}